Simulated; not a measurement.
{"step": "CCC* → C2* + C*", "face": "C54-TiSi₂(111)", "about": "Part of a survey of atoms and small clusters of C, B, Si and P, some with N or O, which a precursor or co-reactant might leave in the thermal atomic layer deposition of TiSi2 on itself. The slab was cut from the crystal at rev-vdW-DF2's lattice (a = 4.805, b = 8.267, c = 8.541 Å), and is 6.9 Å thick, with its lowest 42% of atoms held and Si outermost. In rev-vdW-DF2 it had the lowest surface energy of 26 endings of 9 low-index faces that aren't polar, each in its smallest cell, at chemical potentials midway between those of the film's equilibria with its two neighbouring solids. In rev-vdW-DF2's tests of this slab with Cl, CO and an adatom, a finer k-mesh than the energies' moved an energy of adsorption by up to 0.01 eV (1.1%), a wider cell (where the site was the same) by 0.006 eV (0.5%), and more held layers by 0.04 eV (3.5%), where the percentages are of those energies' mean size. The film is taken to be this form of the crystal, though it may grow in another, or be amorphous.", "method": "Plane-wave PAW DFT in our DFT code. rev-vdW-DF2 made the structures and vibrations, from starts that learned potentials proposed, and r²SCAN+rVV10, optB88-vdW and RPBE are single points on those structures. optB88-vdW is close kin to rev-vdW-DF2, so their agreement shows little, and RPBE has no dispersion, so it binds large fragments too weakly. A star marks what is adsorbed. Each fragment is alone in its cell on a clean face, where a film that grows is crowded and rough. Energies are electronic, with no zero-point energy unless they say so. The slab is Ti24Si48, with its lowest 30 atoms held, in a cell of 1.36 nm² by 22.5 Å, with a dipole correction. Its k-mesh is 2×2 shifted for structures and 3×3 for energies, which are extrapolated from a Gaussian smearing of 0.2 eV. Each energy had a search for lower electronic states. rev-vdW-DF2's also tested for a magnet, and the other methods have spin only where it found one. Wavenumbers are with the slab held still, so by the reduced mass the stretch of a bond to one of its atoms is too low, by up to about half where that atom is much the lighter. Reactants and products are each at their lowest found, and apart, from runs that aren't among those timed here. Atoms count as bonded within 1.22 times the sum of their covalent radii plus 0.1 Å, and hollows of different stacking aren't told apart.", "search": "The learned potential PET-MAD began 18 scans and 40 guesses with the bonds half made, and refined the lowest, which it also tried at 24 other places. Another learned potential climbed from 32 copies of the lowest tops. DFT tried 3 of the lowest paths, and a lower one may exist. Moves between sites and conformers are taken to be faster than the step. One calculator jumped between all these structures, which is the likely cause of any warning on its trajectory's energy.", "known_errors": ["Against 15 barriers of small molecules on Ru, Rh, Ir and NiAl, derived from measurements (three are those of functionals that match molecular beams, one of them RPBE), the mean absolute error was 0.41 eV (46% of the mean size) in rev-vdW-DF2, 0.50 (55%) in r²SCAN+rVV10, 0.35 (39%) in optB88-vdW and 0.16 (18%) in RPBE. On average rev-vdW-DF2 put the 7 from the gas 0.56 eV (77%) too low, the 5 splittings on the surface 0.29 eV (31%) too low and the 3 recombinations 0.28 eV (22%) too high. In rev-vdW-DF2, 29 differences between them of over 0.2 eV (0.87 on average) were 58% off, and 86% had the right sign. So rev-vdW-DF2 missed our pass mark (0.2 eV and 25%, with differences under 50% off and 85% right in sign). RPBE met it. Trends between faces are barely tested. No measured case had a halogen, a precursor or a large ligand, or was on Mo or a silicide.", "No measured case had B, Si, P, a bare cluster or a C–C scission, and the error in an energy of formation grows with each atom.", "A random 162 steps were searched again on PET-MAD alone, about three times as hard and from another seed. In rev-vdW-DF2 its top was over 0.1 eV lower (about 14% of a typical barrier) in 24, and that much higher in 11. Only 10 of the lower ones were converged saddles that lead to the products, and those were at most 0.5 eV lower.", "As a test of the program alone, VASP made r²SCAN+rVV10 single points on the same structures for 1099 steps of smaller fragments without spin. Its barriers differed from our DFT code's by a mean 0.004 eV (0.6% of their mean size), and by at most 0.03."], "outcome": "The top is a saddle that was converged on DFT's forces, with a negative curvature along its mode. DFT relaxations from its two sides gave the structures before and after it. Those could stop at 0.05 eV/Å, so either may be a shelf and no true minimum.", "top_above_the_reactants_eV": {"rev-vdW-DF2": 1.24, "r²SCAN+rVV10": 1.28, "optB88-vdW": 1.16, "RPBE": 1.27, "range": "0.12 eV, 10% of their mean size (0.12 eV without RPBE)"}, "reaction_energy_eV": {"rev-vdW-DF2": 0.14, "r²SCAN+rVV10": 0.13, "optB88-vdW": 0.16, "RPBE": 0.08, "range": "0.08 eV, 63% of their mean size (0.03 eV without RPBE)", "signs": "agree"}, "rates": {"about": "By transition-state theory, at kT/h over the highest in free energy of the top and the two sides, with no tunnelling, diffusion or count of equivalent paths. Where two fragments meet, a constant is per site, and is to be multiplied by both coverages. The adsorbate's atoms vibrate harmonically on a rigid slab, with imaginary modes and those under 50 cm⁻¹ raised to that, which understates the entropy of what is loosely bound.", "°C": [200, 300, 400], "forward": {"rev-vdW-DF2_zero_point_change_to_the_top_eV": -0.06, "rev-vdW-DF2_prefactor_over_the_top_at_300_°C_per_s": "1.5e+13", "log10_rate_constant_per_s": {"rev-vdW-DF2": [0.5, 2.8, 4.4], "r²SCAN+rVV10": [0.1, 2.5, 4.1], "optB88-vdW": [1.4, 3.5, 5.0], "RPBE": [0.2, 2.5, 4.1], "range": [1.3, 1.0, 0.9], "range_without_RPBE": [1.3, 1.0, 0.9]}}, "backward": {"rev-vdW-DF2_zero_point_change_to_the_top_eV": -0.02, "rev-vdW-DF2_prefactor_over_the_top_at_300_°C_per_s": "1.0e+13", "log10_rate_constant_per_s": {"rev-vdW-DF2": [1.4, 3.5, 4.9], "r²SCAN+rVV10": [0.9, 3.0, 4.6], "optB88-vdW": [2.4, 4.3, 5.6], "RPBE": [0.5, 2.7, 4.2], "range": [1.9, 1.6, 1.4], "range_without_RPBE": [1.5, 1.3, 1.0]}}}, "in_rev-vdW-DF2": {"apart": {"CCC*": "C to 2 Si and 2 Ti; C to 1 Si and 2 Ti; C to 1 Si and 3 Ti", "C*": "C to 3 Si and 2 Ti", "C2*": "C to 2 Si and 2 Ti (×2)"}, "along_the_path": {"before": {"eV_against_the_top_on_the_structures_mesh": -1.22, "parting_C1–C2_Å": 1.45, "bonded": "C to 2 Si and 2 Ti; C to 1 Si and 2 Ti; C to 1 Si and 3 Ti"}, "top": {"eV_against_the_top_on_the_structures_mesh": 0.0, "parting_C1–C2_Å": 2.13, "bonded": "C to 2 Si and 2 Ti; C to 1 Si and 2 Ti; C to 1 Si and 3 Ti"}, "after": {"eV_against_the_top_on_the_structures_mesh": -0.36, "parting_C1–C2_Å": 2.73, "bonded": "C to 2 Si and 2 Ti; C to 1 Si and 2 Ti; C to 1 Si and 3 Ti"}}, "at_the_top": {"bonds_to_the_slab_Å": {"C1–Si(s)": [1.82, 1.83], "C1–Ti(s)": [2.17, 2.29], "C2–Si(s)": [1.89], "C2–Ti(s)": [2.27, 2.32], "C3–Si(s)": [1.82], "C3–Ti(s)": [2.21, 2.3, 2.53]}, "own_bonds_Å": {"C2–C3": 1.36}, "bader_charge_e": -4.23, "bader_charges_e": {"C1": -2.01, "C2": -0.96, "C3": -1.26}, "work_function_eV": {"clean": 4.68, "with_it": 4.66}, "d_band_centre_of_the_bonded_atoms_when_clean_eV": 1.11, "largest_move_of_a_slab_atom_Å": 0.9, "wavenumbers_cm-1": "504i 269 319 359 404 434 648 812 1368", "structure_Å": "C1 0.00 0.00 0.07; C2 2.12 0.13 0.14; C3 2.41 1.41 -0.20; Ti(s) 1.11 0.65 -1.83; Ti(s) -1.84 -0.08 -1.07; Si(s) -0.06 -1.75 -0.42; Si(s) -0.43 1.77 0.30; Ti(s) 4.14 0.11 -1.01; Si(s) 2.56 -1.71 0.00; Ti(s) 1.22 3.54 -0.87; Si(s) 3.71 2.69 -0.26"}}, "notes_on_the_results": {"doubts": ["CCC* moves an atom of the slab by 0.86 Å, so it doesn't simply lie on the face as that was cut.", "C* moves an atom of the slab by 1.31 Å, so it doesn't simply lie on the face as that was cut.", "The top moves an atom of the slab by 0.9 Å, so it doesn't simply lie on the face as that was cut."]}, "run_times": ["a search for a fragment's poses with the learned potential PET-MAD (75 atoms): 618 s on 16 vCPUs (Intel Xeon).", "a search for a step's saddles with the learned potential PET-MAD (75 atoms): 471 s on 16 vCPUs (Intel Xeon).", "rev-vdW-DF2 search for a saddle and its ends in our DFT code, with the learned potential PET-MAD choosing the steps, 2 runs (75 atoms): 302 to 2,077 s each on 16 vCPUs (AMD EPYC, Intel Xeon).", "rev-vdW-DF2 relaxation of a slab in our DFT code (72 atoms): 25 s on 16 vCPUs (AMD EPYC).", "rev-vdW-DF2 single point on a slab in our DFT code, with a search for lower electronic states, 3 runs (72 to 75 atoms): 15 to 276 s each on 16 vCPUs (AMD EPYC, Intel Xeon).", "r²SCAN+rVV10 single point on a slab in our DFT code, with a search for lower electronic states, 2 runs (72 to 75 atoms): 68 to 313 s each on 16 vCPUs (AMD EPYC, Intel Xeon).", "optB88-vdW single point on a slab in our DFT code, with a search for lower electronic states, 2 runs (72 to 75 atoms): 23 to 40 s each on 16 vCPUs (AMD EPYC).", "RPBE single point on a slab in our DFT code, with a search for lower electronic states, 2 runs (72 to 75 atoms): 31 to 35 s each on 16 vCPUs (AMD EPYC, Intel Xeon).", "searches for saddles and their ends with a learned potential, and not DFT (75 atoms): 9 s on one shared H100.", "rev-vdW-DF2 force constants of an adsorbate by finite differences in our DFT code (75 atoms): 218 s on 16 vCPUs (AMD EPYC)."]}